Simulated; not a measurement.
{"formula": "MoSeS", "space_group": "P-3m1", "property": "point defect", "of": {"defect": "F on S's site"}, "method": {"name": "r²SCAN+rVV10 supercell at one k-point, searched from several starting structures in PBEsol, corrected for its size, and set against HSE06's band edges", "program": "VASP 6.6.1, with our DFT code for the band edges and the permittivity, and pydefect 0.10.1 for the correction", "known_error": "Twenty donors' levels were 0.15 eV from measured ones on average, but the seven deeper than 0.1 eV were 0.4 off and the worst 1.4; formation energies were 0.5 eV off for Schottky and Frenkel pairs, nearly all in halides, and a like calculation of neutral oxygen vacancies was 0.8 eV off."}, "notes": ["Charges from +1 to −1 were calculated, in a supercell of 54 atoms whose images lie 9.7 Å apart. There, at one mean-value k-point, away from Γ, VASP relaxed eleven defect structures with PBEsol, and then, with r²SCAN+rVV10, the best at each charge that the defect held. A relaxation stops, often at its first step in the second functional, once it is predicted to gain under 4 meV more in the first or 8 meV in the second, and that gain is counted. One that runs out of steps may have up to 50 meV left. The size correction (after Kumagai and Oba) uses a static permittivity of 6.1 to 15.8 by axis.", "F₂ is taken as no richer than at 1000 K and 1 bar, and all else is at 0 K.", "Only the nearest neighbours are listed, so longer bonds may be left out."], "caution": "The crystal's structure or ground state is in some doubt; see the notes after the results.", "structure": {"cell": {"a": 3.241, "c": 12.871}, "sites": [["Mo", "2c", 0, 0, 0.2375], ["Se", "2d", "1/3", "2/3", 0.3688], ["S", "2d", "1/3", "2/3", 0.1193]], "relaxed_in": "r²SCAN+rVV10", "starting_structure": "a calculated one from the Materials Project"}, "values": {"host_band_gap_eV": 1.29, "stable_charges": [1, 0], "transition_levels": [{"charges": "+1/0", "above_valence_band_eV": 0.53, "below_conduction_band_eV": 0.77}], "formation_energy_with_fermi_level_at_valence_band_top_eV": {"+1": 0.91, "0": 1.43, "-1": 2.74}, "formation_energy_with_fermi_level_in_mid_gap_eV": 1.43, "growth_for_these_energies": {"favours_the_defect": "most", "chemical_potentials_from_elements_at_0_K_eV": {"F": -3.47, "S": -1.49}, "in_equilibrium_with": ["the phases into which the crystal would decompose, in its place", "elemental Mo", "solid MoS₂ from the Materials Project", "solid MoF₃ from the Materials Project"]}, "unpaired_electrons": {"+1": 0, "0": 1}, "capture_of_a_carrier": {"charge_before": 1, "captures": "electron", "zero_phonon_line_eV": 0.77, "relaxation_energy_eV": 0.23, "mean_phonon_energy_meV": 20, "huang_rhys_factor": 11.8, "classical_barrier_to_nonradiative_capture_eV": 0.3, "emission_peak_if_radiative_eV": 0.53, "emission_width_at_300_K_eV": 0.27}}, "ground_state": {"method": "r²SCAN+rVV10", "program": "our DFT code", "energy_above_hull_meV_per_atom": 16, "magnetic_order": "none"}, "notes_on_the_results": {"notes": ["Aligned by the mean electrostatic potential, HSE06's valence-band top lies 0.25 eV below r²SCAN+rVV10's, and its conduction-band bottom 0.19 eV above r²SCAN+rVV10's, whose gap is 0.86 eV with the supercell's settings. Unless it is said below, a deep level stays put while those edges move, so its depth changes by that edge's shift.", "No negative state was found to be stable in the gap (though the crossing (0/−1) lies only 0.01 eV inside the conduction band).", "At a charge of +1, it has 3 Mo at 2.23 Å, where S had 3 Mo at 2.41 Å, and lies 0.3 Å off the site. At a charge of 0, with one unpaired electron and 75% of the atoms' spin on one Mo, it has 2 Mo at 2.16 Å, where S had 3 Mo at 2.41 Å (of which 1 Mo is now 2.72 Å away), and lies 0.4 Å off the site.", "These energies put the crystal 16 meV per atom above its competing phases of other formulas, which is within the functional's error, so it is taken as level with them, which narrows the chemical potentials' range or fixes them.", "At a charge of +1 the defect can capture an electron from the conduction-band bottom, which frees 0.77 eV. The atoms then move, by 3.4 amu^½ Å in mass-weighted distance, and give 0.23 eV to phonons, so the emission peaks at 0.53 eV. By the forces that set off that motion, the phonons' mean energy is 20 meV, and so the Huang–Rhys factor is 12. That makes the band 0.16 eV wide at half its height in the cold, and 0.27 eV at 300 K. The two states' parabolas cross 0.30 eV up, which is the classical barrier to capture without light. Any error in HSE06's gap passes into these energies. Stiff modes rule the phonons' mean energy, so the Huang–Rhys factor is a lower bound. In our tests in GaN, this method's emission peaks were 0.15 to 0.9 eV too low.", "The remaining notes are on the crystal's structure and ground state.", "At its size, the gap in r²SCAN+rVV10 is typically 20 to 40% too narrow, by our tests, and can be under half the real one."]}, "run_times": {"this_property": ["Our DFT code, r²SCAN single point, 2 runs (6 atoms): 4 s (98 k-points) and 16 s (432 k-points) on 4 vCPUs.", "Our DFT code, r²SCAN single point with band energies, 4 runs (6 atoms, 225 k-points): from 3 s (bands at 21 k-points) to 8 s (bands at 31 k-points) on 4 vCPUs, summing to 25 s.", "Our DFT code, HSE06 single point with band energies (6 atoms, 225 k-points, bands at 3 k-points): 1.7 min on 16 vCPUs (Intel Xeon).", "Our DFT code, HSE06 single point (6 atoms, 225 k-points): 18 s on 16 vCPUs (AMD EPYC).", "Our DFT code, r²SCAN DFPT Γ-point phonons, permittivity and Born charges with their ground state (6 atoms, 225 k-points, further k-points of its own for the field's response): 49 s on 4 vCPUs (Intel Xeon 6975P-C).", "pydefect, finite-size charge corrections, 15 runs: 2 to 6 s each on 4 vCPUs, summing to 46 s.", "Its runs, timed or not, include those on the perfect crystal, and any on an element, but not those behind its hull of competing phases."]}}